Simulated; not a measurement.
{"material": "TiNi on InGaP₂(110)", "family": "metallic compounds on III–V and II–VI semiconductors", "design": {"semiconductor": "InGaP2", "face": "(110)", "contact": "TiNi"}, "name": "TiNi on InGaP₂(110)", "semiconductor": "InGaP2", "semiconductor_face": "(110)", "contact": "TiNi", "contact_structure": "relaxed from COD 9010010", "contact_space_group": "P2_1/m", "spin": "none, so any magnetic order is left out", "terminating_element": null, "segregated_element": null, "method": "Periodic cells of alternating semiconductor and contact, each with two interfaces and its own orientation of the contact, which takes the strain. The learned potential PET-MAD chose each cell's endings and arrangement. Our DFT code then relaxed all but the semiconductor's middle in r²SCAN (PAW, 480 eV). A barrier joins r²SCAN's Fermi level to the bulk's HSE06 band edges through the electrostatic potential in that middle, with spin–orbit coupling in the valence edge. It and the interface energy are means of the cell's two interfaces. The interface energy is against the bulk semiconductor and the strained contact, whose strain energy is the learned potential's, at the chemical potentials given, which are in the middle of any range that is left free, and against the pure element for any added atoms. That with no reservoir has each cell at the potentials that favour it least, of those that the two crystals allow with the difference between the two mixed elements held as given. A relaxation has settled once its forces are under 0.12 eV/Å and the next step promises under 0.03 eV, or once they are under 0.35 eV/Å and two steps have gained under 0.03 eV.", "check_against_measurements": {"summary": "This method failed its comparison with measurements on such contacts. Against 47 published barriers of cleanly laid contacts on III–V crystals, nearly all pure metals and two on an antimony-covered face, it was 0.30 eV off (root mean square), and 0.19 eV too low on average. The difference between two contacts on one crystal was 0.22 eV off, which is worse than the 0.17 eV of predicting none, though the difference between two semiconductors under one metal did beat that. These compounds, the ordered alloys and interface energies are unchecked. So these values are this method's, and aren't known to be a real contact's.", "properties": {}}, "notes": ["every interface is clean and at 0 K; the search lets the outer 3 to 4 Å of each crystal mix, which for a reactive metal can take up most or all of the contact, as that may be only 11 Å thick", "the search is short and can miss the lowest arrangement, and the barriers have no image lowering or band bending", "the k-mesh is shifted to leave out the zone's centre, so states at a band's very edge aren't sampled; a negative barrier means that the Fermi level lies in the band, and its size is rough", "VASP supplied the band edges' small steps from the k-mesh to the true extrema, and the spin–orbit shift", "the two mixed elements' chemical potentials differ as the energies of formation of InP and GaP do, or as nearly as the contact allows", "InGaP₂ is an ordered crystal, which stands for the alloy with equal parts"], "caution": "Some of these results are doubtful; see the notes after them.", "electron_barrier_eV": 0.57, "hole_barrier_eV": 1.16, "hse06_band_gap_eV": 1.73, "interface_energy_J_per_m2": -0.35, "interface_energy_with_no_reservoir_J_per_m2": 0.26, "values_are": "means over the cells", "cells_without_a_result": 0, "barrier_standard_error_eV": 0.15, "barrier_standard_error_is": "from these cells' scatter", "chemical_potentials_against_the_elements_eV": {"In": -0.35, "Ga": -0.64, "P": -0.35, "Ti": -0.41, "Ni": -0.41}, "cells": [{"contact_face": "(001)", "contact_strains_percent": [0.7, -1.7], "area_angstrom2": 45.7, "formula": "Ga12In14Ni18P31Ti25", "electron_barrier_eV": 0.3, "hole_barrier_eV": 1.43, "interface_energy_J_per_m2": -0.55, "rough_electron_barriers_at_the_semiconductors_upper_and_lower_faces_from_the_field_in_its_middle_eV": [0.18, 0.42], "k_mesh": [4, 4, 1], "largest_force_eV_per_angstrom": 0.071, "relaxation_settled": true, "thickest_mixed_layer_angstrom": 1.5, "contact_atoms": 43, "contact_atoms_over_3.6_angstrom_from_the_semiconductors": 20, "structure_from_the_learned_potential": {"lattice_angstrom": [[4.002, 5.714, 0.0], [-4.002, 5.714, 0.0], [1.942, -2.697, 40.485]], "species": ["Ni", "Ni", "Ni", "Ni", "Ti", "Ti", "Ti", "Ti", "P", "Ti", "Ti", "P", "Ti", "Ti", "P", "Ti", "P", "P", "In", "In", "P", "Ga", "P", "Ga", "In", "In", "P", "P", "Ga", "P", "Ga", "P", "P", "In", "P", "In", "Ga", "P", "Ga", "P", "P", "In", "P", "In", "Ga", "P", "Ga", "P", "P", "In", "P", "In", "Ga", "P", "Ga", "P", "P", "P", "In", "In", "P", "P", "Ga", "Ga", "In", "In", "P", "P", "Ni", "Ni", "P", "P", "Ti", "Ti", "Ti", "Ti", "Ti", "Ti", "Ti", "Ti", "Ni", "Ni", "Ni", "Ni", "Ni", "Ni", "Ni", "Ni", "Ti", "Ti", "Ti", "Ti", "Ti", "Ti", "Ti", "Ti", "Ni", "Ni", "Ni", "Ni"], "cartesian_positions_angstrom": [[0.084, 7.166, -17.194], [0.045, 1.303, -17.25], [0.078, 4.063, -17.256], [0.008, 9.99, -17.001], [1.946, 5.693, -17.182], [-1.946, 8.347, -16.708], [-1.79, 5.537, -16.574], [2.11, 8.458, -16.537], [2.38, 4.597, -15.174], [-0.063, 0.545, -14.632], [0.633, 6.215, -14.5], [-1.74, 7.042, -14.465], [0.539, 3.315, -14.415], [-0.026, 8.888, -14.215], [2.359, 8.03, -14.124], [-1.755, 4.727, -13.61], [0.222, 10.722, -12.376], [0.249, 4.877, -12.285], [-1.884, 8.75, -12.018], [0.994, 7.748, -11.933], [-1.945, 7.076, -10.054], [0.063, 11.473, -10.104], [2.02, 6.958, -9.853], [-0.002, 5.632, -9.947], [-1.968, 8.568, -8.002], [1.97, 8.603, -7.954], [0.005, 10.165, -8.067], [-0.004, 4.36, -7.984], [4.002, 5.714, -6.003], [-2.001, 7.021, -6.003], [0.0, 5.714, -6.003], [2.001, 7.021, -6.003], [0.0, 10.119, -4.002], [2.001, 2.857, -4.002], [0.0, 4.406, -4.002], [-2.001, 2.857, -4.002], [4.002, 5.714, -2.001], [-2.001, 7.021, -2.001], [0.0, 5.714, -2.001], [2.001, 7.021, -2.001], [0.0, 10.119, 0.0], [2.001, 2.857, 0.0], [0.0, 4.406, 0.0], [-2.001, 2.857, 0.0], [4.002, 5.714, 2.001], [-2.001, 7.021, 2.001], [0.0, 5.714, 2.001], [2.001, 7.021, 2.001], [0.0, 10.119, 4.002], [2.001, 2.857, 4.002], [0.0, 4.406, 4.002], [-2.001, 2.857, 4.002], [4.002, 5.714, 6.003], [-2.001, 7.021, 6.003], [0.0, 5.714, 6.003], [2.001, 7.021, 6.003], [-0.003, 10.129, 8.039], [-0.004, 4.415, 8.035], [-2.006, 8.588, 7.965], [1.997, 8.588, 7.966], [1.99, 7.0, 9.957], [-2.008, 7.0, 9.956], [-0.01, 11.414, 10.042], [-0.01, 5.697, 10.042], [1.997, 8.562, 11.87], [-2.009, 8.565, 11.866], [-0.011, 10.391, 12.225], [-0.01, 4.668, 12.223], [1.99, 4.836, 13.484], [-2.014, 4.835, 13.483], [1.987, 7.119, 14.004], [-2.009, 7.117, 13.996], [-0.009, 2.984, 14.41], [-0.01, 8.708, 14.374], [-0.011, 5.802, 14.54], [-0.011, 11.526, 14.55], [-2.013, 4.472, 16.32], [1.991, 4.469, 16.322], [1.961, 7.352, 16.494], [-1.98, 7.35, 16.48], [-0.011, 8.846, 16.95], [-0.013, 3.072, 16.975], [-0.009, 5.829, 17.04], [-0.014, 11.641, 17.038], [1.985, 5.875, 18.566], [-2.022, 3.122, 18.545], [-2.012, 5.905, 18.556], [1.994, 3.08, 18.539], [0.005, 7.332, 19.077], [-0.022, 10.2, 19.122], [-0.038, 1.627, 19.167], [-0.006, 4.465, 19.181], [1.982, 5.823, 21.144], [-2.059, 2.95, 21.122], [-1.996, 5.802, 21.088], [2.005, 2.951, 21.073], [0.003, 7.016, 21.624], [-0.009, 10.355, 21.628], [-0.046, 1.551, 21.778], [0.012, 4.245, 21.722]]}, "structure_relaxed_in_r2scan": {"lattice_angstrom": [[4.002, 5.714, 0.0], [-4.002, 5.714, 0.0], [1.932, -2.861, 40.437]], "species": ["Ni", "Ni", "Ni", "Ni", "Ti", "Ti", "Ti", "Ti", "P", "Ti", "Ti", "P", "Ti", "Ti", "P", "Ti", "P", "P", "In", "In", "P", "Ga", "P", "Ga", "In", "In", "P", "P", "Ga", "P", "Ga", "P", "P", "In", "P", "In", "Ga", "P", "Ga", "P", "P", "In", "P", "In", "Ga", "P", "Ga", "P", "P", "In", "P", "In", "Ga", "P", "Ga", "P", "P", "P", "In", "In", "P", "P", "Ga", "Ga", "In", "In", "P", "P", "Ni", "Ni", "P", "P", "Ti", "Ti", "Ti", "Ti", "Ti", "Ti", "Ti", "Ti", "Ni", "Ni", "Ni", "Ni", "Ni", "Ni", "Ni", "Ni", "Ti", "Ti", "Ti", "Ti", "Ti", "Ti", "Ti", "Ti", "Ni", "Ni", "Ni", "Ni"], "cartesian_positions_angstrom": [[0.084, 7.238, -17.154], [0.066, 1.337, -17.216], [0.066, 4.115, -17.19], [0.04, 10.029, -16.961], [1.971, 5.735, -17.124], [-1.956, 8.386, -16.721], [-1.763, 5.614, -16.607], [2.115, 8.507, -16.527], [2.299, 4.575, -15.111], [-0.074, 0.431, -14.551], [0.569, 6.152, -14.466], [-1.781, 6.98, -14.431], [0.506, 3.23, -14.424], [-0.064, 8.817, -14.328], [2.335, 7.936, -14.153], [-1.774, 4.647, -13.653], [0.179, 10.624, -12.344], [0.198, 4.834, -12.267], [-1.908, 8.715, -12.035], [1.022, 7.788, -11.97], [-1.925, 7.065, -10.05], [0.08, 11.45, -10.103], [2.031, 6.967, -9.887], [0.032, 5.619, -9.961], [-1.965, 8.561, -8.014], [1.976, 8.596, -7.974], [0.006, 10.164, -8.045], [0.004, 4.361, -7.966], [4.002, 5.714, -6.003], [-2.001, 7.021, -6.003], [0.0, 5.714, -6.003], [2.001, 7.021, -6.003], [0.0, 10.119, -4.002], [2.001, 2.857, -4.002], [0.0, 4.406, -4.002], [-2.001, 2.857, -4.002], [4.002, 5.714, -2.001], [-2.001, 7.021, -2.001], [0.0, 5.714, -2.001], [2.001, 7.021, -2.001], [0.0, 10.119, 0.0], [2.001, 2.857, 0.0], [0.0, 4.406, 0.0], [-2.001, 2.857, 0.0], [4.002, 5.714, 2.001], [-2.001, 7.021, 2.001], [0.0, 5.714, 2.001], [2.001, 7.021, 2.001], [0.0, 10.119, 4.002], [2.001, 2.857, 4.002], [0.0, 4.406, 4.002], [-2.001, 2.857, 4.002], [4.002, 5.714, 6.003], [-2.001, 7.021, 6.003], [0.0, 5.714, 6.003], [2.001, 7.021, 6.003], [-0.003, 10.133, 8.022], [-0.003, 4.42, 8.022], [-2.004, 8.582, 7.984], [1.998, 8.582, 7.984], [1.995, 7.004, 9.97], [-2.007, 7.004, 9.969], [-0.006, 11.4, 10.065], [-0.006, 5.688, 10.064], [1.996, 8.556, 11.906], [-2.013, 8.558, 11.904], [-0.01, 10.383, 12.245], [-0.008, 4.668, 12.243], [1.993, 4.873, 13.468], [-2.011, 4.874, 13.465], [1.992, 7.118, 14.012], [-2.01, 7.121, 14.007], [-0.011, 2.964, 14.34], [-0.008, 8.684, 14.318], [-0.011, 5.807, 14.566], [-0.007, 11.518, 14.574], [-2.001, 4.526, 16.338], [1.981, 4.524, 16.333], [1.975, 7.41, 16.489], [-1.996, 7.41, 16.484], [-0.01, 8.906, 16.911], [-0.01, 3.162, 16.933], [-0.01, 5.956, 17.042], [-0.012, 11.711, 17.026], [1.994, 5.979, 18.573], [-2.015, 3.166, 18.537], [-2.015, 6.002, 18.572], [1.994, 3.145, 18.536], [0.007, 7.4, 19.093], [-0.014, 10.268, 19.052], [-0.027, 1.694, 19.14], [-0.008, 4.542, 19.098], [1.988, 5.715, 21.126], [-2.038, 2.851, 21.115], [-2.013, 5.708, 21.096], [2.012, 2.846, 21.068], [0.008, 6.941, 21.625], [-0.018, 10.19, 21.597], [-0.043, 1.436, 21.734], [0.02, 4.155, 21.653]]}}, {"contact_face": "(011)", "contact_strains_percent": [-1.6, -2.3], "area_angstrom2": 68.6, "formula": "Ga18In18Ni34P42Ti39", "electron_barrier_eV": 0.58, "hole_barrier_eV": 1.16, "interface_energy_J_per_m2": -0.32, "rough_electron_barriers_at_the_semiconductors_upper_and_lower_faces_from_the_field_in_its_middle_eV": [0.84, 0.31], "k_mesh": [6, 2, 1], "largest_force_eV_per_angstrom": 0.065, "relaxation_settled": true, "thickest_mixed_layer_angstrom": 4.1, "contact_atoms": 73, "contact_atoms_over_3.6_angstrom_from_the_semiconductors": 30, "structure_from_the_learned_potential": {"lattice_angstrom": [[0.0, 5.714, 0.0], [-12.006, 0.0, 0.0], [4.646, -1.699, 39.36]], "species": ["Ti", "Ti", "Ti", "Ti", "Ni", "Ni", "Ni", "Ni", "Ni", "Ni", "Ni", "Ni", "P", "P", "Ti", "Ti", "Ti", "Ti", "Ti", "Ti", "P", "Ti", "Ni", "P", "P", "P", "Ga", "Ga", "Ga", "In", "In", "In", "P", "P", "P", "Ga", "P", "Ga", "P", "Ga", "P", "P", "In", "P", "In", "P", "In", "Ga", "P", "Ga", "P", "Ga", "P", "P", "In", "P", "In", "P", "In", "Ga", "P", "Ga", "P", "Ga", "P", "P", "In", "P", "In", "P", "In", "Ga", "P", "Ga", "P", "Ga", "P", "P", "P", "P", "In", "In", "In", "Ga", "Ga", "Ga", "P", "P", "P", "P", "Ni", "In", "In", "Ti", "In", "Ti", "P", "Ti", "Ti", "Ti", "P", "P", "Ni", "Ti", "Ti", "Ti", "P", "Ni", "Ni", "Ni", "P", "Ni", "Ni", "Ni", "Ni", "Ti", "Ti", "Ti", "Ti", "Ti", "Ti", "Ti", "Ti", "Ni", "Ni", "Ni", "Ni", "Ni", "Ni", "Ni", "Ni", "Ti", "Ti", "Ti", "Ti", "Ti", "Ti", "Ti", "Ti", "Ni", "Ni", "Ni", "Ni", "Ni", "Ni", "Ni", "Ni", "Ti", "Ti", "Ti", "Ti"], "cartesian_positions_angstrom": [[-2.331, 4.021, -15.416], [-2.342, 1.182, -15.334], [-8.342, 2.678, -15.452], [-8.439, 5.56, -15.262], [-6.607, 4.261, -14.273], [-0.569, 2.541, -14.28], [-6.66, 1.227, -14.206], [-0.602, 5.513, -14.174], [-4.206, 4.083, -13.699], [-10.221, 2.713, -13.719], [-4.222, 1.41, -13.608], [-10.226, 5.281, -13.517], [-8.414, 3.854, -13.102], [-0.101, 4.008, -12.572], [-2.293, 2.655, -12.552], [-2.505, 5.542, -12.484], [-6.136, 2.769, -12.388], [-8.636, 1.204, -12.375], [-5.725, 5.653, -12.273], [-11.669, 1.26, -12.126], [-4.129, 3.879, -11.43], [-9.98, 4.0, -11.304], [-4.149, 1.683, -11.082], [-1.822, 1.292, -10.435], [-6.35, 1.48, -10.289], [-9.95, 1.766, -10.277], [-8.121, 5.571, -10.062], [-11.81, 5.589, -9.932], [-3.903, 5.559, -9.782], [-1.967, 2.677, -8.17], [-6.055, 2.798, -8.073], [-9.977, 2.877, -7.965], [-7.994, 4.449, -7.98], [-0.036, 4.366, -7.952], [-3.965, 4.278, -7.89], [-8.004, 0.0, -6.003], [-10.005, 1.308, -6.003], [-4.002, 0.0, -6.003], [-6.003, 1.308, -6.003], [0.0, 0.0, -6.003], [-2.001, 1.308, -6.003], [-8.004, 4.406, -4.002], [-10.005, 2.857, -4.002], [-4.002, 4.406, -4.002], [-6.003, 2.857, -4.002], [0.0, 4.406, -4.002], [-2.001, 2.857, -4.002], [-8.004, 0.0, -2.001], [-10.005, 1.308, -2.001], [-4.002, 0.0, -2.001], [-6.003, 1.308, -2.001], [0.0, 0.0, -2.001], [-2.001, 1.308, -2.001], [-8.004, 4.406, 0.0], [-10.005, 2.857, 0.0], [-4.002, 4.406, 0.0], [-6.003, 2.857, 0.0], [0.0, 4.406, 0.0], [-2.001, 2.857, 0.0], [-8.004, 0.0, 2.001], [-10.005, 1.308, 2.001], [-4.002, 0.0, 2.001], [-6.003, 1.308, 2.001], [0.0, 0.0, 2.001], [-2.001, 1.308, 2.001], [-8.004, 4.406, 4.002], [-10.005, 2.857, 4.002], [-4.002, 4.406, 4.002], [-6.003, 2.857, 4.002], [0.0, 4.406, 4.002], [-2.001, 2.857, 4.002], [-8.004, 0.0, 6.003], [-10.005, 1.308, 6.003], [-4.002, 0.0, 6.003], [-6.003, 1.308, 6.003], [0.0, 0.0, 6.003], [-2.001, 1.308, 6.003], [-0.013, 4.363, 7.877], [-7.986, 4.366, 7.967], [-4.036, 4.437, 8.072], [-2.06, 2.881, 8.001], [-9.999, 2.851, 8.038], [-5.993, 2.786, 8.085], [-11.911, 5.834, 9.67], [-8.088, 5.637, 9.94], [-3.935, 5.62, 10.19], [-6.041, 1.181, 10.108], [-1.901, 1.425, 10.134], [-9.972, 1.396, 10.122], [-11.746, 4.232, 11.406], [-1.202, 2.672, 11.845], [-6.669, 2.684, 12.075], [-9.097, 4.41, 12.162], [-1.622, 5.713, 12.126], [-3.731, 3.75, 12.44], [-11.05, 1.265, 12.48], [-3.618, 0.77, 13.496], [-11.533, 3.817, 13.754], [-1.812, 2.225, 14.225], [-8.862, 2.507, 14.32], [-0.305, 5.968, 14.373], [-7.148, 0.774, 14.521], [-2.247, 4.968, 14.605], [-5.3, 2.355, 14.586], [-5.047, 5.154, 14.954], [-9.351, 5.399, 14.984], [-7.172, 3.866, 15.314], [-10.965, 1.501, 15.434], [-3.499, 1.053, 15.866], [-3.499, 3.434, 15.929], [-10.486, 3.508, 15.975], [-0.973, 3.575, 16.249], [-1.158, 0.929, 16.406], [-7.206, 2.085, 16.472], [-7.182, 5.529, 16.582], [-5.572, 3.801, 17.522], [-11.424, 5.236, 17.413], [-5.282, 0.983, 17.625], [-11.571, 2.312, 17.861], [-8.988, 1.02, 17.812], [-8.718, 3.896, 17.695], [-2.645, 2.277, 17.93], [-2.766, 5.099, 17.557], [-7.09, 5.388, 18.986], [-7.105, 2.318, 18.951], [-1.13, 0.707, 19.009], [-1.042, 3.886, 18.915], [-10.697, 0.762, 19.56], [-10.623, 3.848, 19.535], [-4.626, 2.467, 19.5], [-4.615, 5.227, 19.462], [-8.916, 5.193, 20.657], [-8.986, 2.323, 20.638], [-2.973, 0.975, 20.735], [-2.914, 3.858, 20.585], [-6.164, 0.98, 20.912], [-6.286, 3.84, 20.791], [-0.234, 2.33, 20.884], [-0.262, 5.158, 20.988], [-4.552, 5.182, 22.039], [-4.553, 2.521, 22.055], [-10.551, 0.87, 22.086], [-10.533, 3.743, 22.079], [-8.092, 0.862, 22.569], [-8.108, 3.789, 22.596], [-2.107, 2.538, 22.577], [-2.133, 5.2, 22.619], [-6.384, 5.179, 23.753], [-6.451, 2.353, 23.634], [-0.471, 1.023, 23.717], [-0.342, 3.898, 23.825]]}, "structure_relaxed_in_r2scan": {"lattice_angstrom": [[0.0, 5.714, 0.0], [-12.006, 0.0, 0.0], [4.718, -1.677, 39.354]], "species": ["Ti", "Ti", "Ti", "Ti", "Ni", "Ni", "Ni", "Ni", "Ni", "Ni", "Ni", "Ni", "P", "P", "Ti", "Ti", "Ti", "Ti", "Ti", "Ti", "P", "Ti", "Ni", "P", "P", "P", "Ga", "Ga", "Ga", "In", "In", "In", "P", "P", "P", "Ga", "P", "Ga", "P", "Ga", "P", "P", "In", "P", "In", "P", "In", "Ga", "P", "Ga", "P", "Ga", "P", "P", "In", "P", "In", "P", "In", "Ga", "P", "Ga", "P", "Ga", "P", "P", "In", "P", "In", "P", "In", "Ga", "P", "Ga", "P", "Ga", "P", "P", "P", "P", "In", "In", "In", "Ga", "Ga", "Ga", "P", "P", "P", "P", "Ni", "In", "In", "Ti", "In", "Ti", "P", "Ti", "Ti", "Ti", "P", "P", "Ni", "Ti", "Ti", "Ti", "P", "Ni", "Ni", "Ni", "P", "Ni", "Ni", "Ni", "Ni", "Ti", "Ti", "Ti", "Ti", "Ti", "Ti", "Ti", "Ti", "Ni", "Ni", "Ni", "Ni", "Ni", "Ni", "Ni", "Ni", "Ti", "Ti", "Ti", "Ti", "Ti", "Ti", "Ti", "Ti", "Ni", "Ni", "Ni", "Ni", "Ni", "Ni", "Ni", "Ni", "Ti", "Ti", "Ti", "Ti"], "cartesian_positions_angstrom": [[-2.314, 3.944, -15.367], [-2.395, 1.105, -15.366], [-8.325, 2.7, -15.446], [-8.491, 5.584, -15.218], [-6.602, 4.302, -14.279], [-0.588, 2.347, -14.305], [-6.644, 1.208, -14.213], [-0.625, 5.57, -14.15], [-4.18, 4.148, -13.751], [-10.198, 2.582, -13.765], [-4.213, 1.406, -13.676], [-10.253, 5.272, -13.545], [-8.416, 3.813, -13.118], [-0.05, 3.88, -12.802], [-2.281, 2.592, -12.546], [-2.438, 5.504, -12.489], [-6.138, 2.766, -12.462], [-8.601, 1.249, -12.273], [-5.67, 5.651, -12.261], [-11.669, 1.258, -12.108], [-4.126, 3.858, -11.488], [-10.058, 3.955, -11.385], [-4.165, 1.691, -11.117], [-1.843, 1.282, -10.387], [-6.373, 1.457, -10.331], [-10.011, 1.811, -10.256], [-8.166, 5.515, -10.045], [-11.802, 5.538, -9.952], [-3.866, 5.523, -9.865], [-1.965, 2.702, -8.156], [-6.058, 2.779, -8.112], [-9.989, 2.898, -7.967], [-7.987, 4.438, -7.961], [-0.035, 4.383, -7.935], [-3.982, 4.298, -7.926], [-8.004, 0.0, -6.003], [-10.005, 1.308, -6.003], [-4.002, 0.0, -6.003], [-6.003, 1.308, -6.003], [0.0, 0.0, -6.003], [-2.001, 1.308, -6.003], [-8.004, 4.406, -4.002], [-10.005, 2.857, -4.002], [-4.002, 4.406, -4.002], [-6.003, 2.857, -4.002], [0.0, 4.406, -4.002], [-2.001, 2.857, -4.002], [-8.004, 0.0, -2.001], [-10.005, 1.308, -2.001], [-4.002, 0.0, -2.001], [-6.003, 1.308, -2.001], [0.0, 0.0, -2.001], [-2.001, 1.308, -2.001], [-8.004, 4.406, 0.0], [-10.005, 2.857, 0.0], [-4.002, 4.406, 0.0], [-6.003, 2.857, 0.0], [0.0, 4.406, 0.0], [-2.001, 2.857, 0.0], [-8.004, 0.0, 2.001], [-10.005, 1.308, 2.001], [-4.002, 0.0, 2.001], [-6.003, 1.308, 2.001], [0.0, 0.0, 2.001], [-2.001, 1.308, 2.001], [-8.004, 4.406, 4.002], [-10.005, 2.857, 4.002], [-4.002, 4.406, 4.002], [-6.003, 2.857, 4.002], [0.0, 4.406, 4.002], [-2.001, 2.857, 4.002], [-8.004, 0.0, 6.003], [-10.005, 1.308, 6.003], [-4.002, 0.0, 6.003], [-6.003, 1.308, 6.003], [0.0, 0.0, 6.003], [-2.001, 1.308, 6.003], [-0.019, 4.354, 7.866], [-7.992, 4.374, 7.966], [-4.039, 4.452, 8.075], [-2.077, 2.875, 8.009], [-9.999, 2.855, 8.038], [-5.997, 2.788, 8.103], [-11.9, 5.817, 9.672], [-8.103, 5.629, 9.98], [-3.935, 5.633, 10.213], [-6.054, 1.203, 10.14], [-1.882, 1.437, 10.139], [-9.981, 1.408, 10.121], [-11.77, 4.164, 11.383], [-1.269, 2.675, 11.88], [-6.727, 2.722, 12.106], [-9.155, 4.401, 12.166], [-1.665, 5.698, 12.113], [-3.778, 3.723, 12.424], [-11.147, 1.427, 12.449], [-3.657, 0.754, 13.438], [-11.573, 3.842, 13.757], [-1.893, 2.247, 14.255], [-8.858, 2.525, 14.332], [-0.34, 5.998, 14.331], [-7.186, 0.77, 14.497], [-2.262, 4.942, 14.561], [-5.294, 2.329, 14.618], [-5.08, 5.149, 14.876], [-9.37, 5.42, 15.056], [-7.187, 3.869, 15.311], [-10.997, 1.522, 15.397], [-3.53, 0.979, 15.863], [-3.54, 3.416, 15.94], [-10.512, 3.516, 15.95], [-1.021, 3.518, 16.28], [-1.17, 0.887, 16.403], [-7.214, 2.072, 16.456], [-7.158, 5.538, 16.567], [-5.57, 3.81, 17.486], [-11.426, 5.227, 17.4], [-5.268, 0.994, 17.635], [-11.543, 2.278, 17.826], [-8.95, 0.97, 17.879], [-8.71, 3.869, 17.611], [-2.624, 2.271, 17.923], [-2.726, 5.075, 17.571], [-7.068, 5.367, 18.988], [-7.072, 2.346, 18.949], [-1.113, 0.69, 19.001], [-1.034, 3.841, 18.922], [-10.687, 0.731, 19.551], [-10.594, 3.818, 19.528], [-4.603, 2.496, 19.5], [-4.599, 5.252, 19.448], [-8.9, 5.154, 20.65], [-8.968, 2.289, 20.59], [-2.952, 1.005, 20.688], [-2.898, 3.898, 20.583], [-6.159, 1.01, 20.896], [-6.221, 3.86, 20.808], [-0.216, 2.306, 20.846], [-0.189, 5.129, 20.975], [-4.49, 5.245, 22.027], [-4.523, 2.549, 22.082], [-10.524, 0.867, 22.078], [-10.499, 3.655, 22.078], [-8.06, 0.843, 22.545], [-8.067, 3.721, 22.576], [-2.057, 2.568, 22.554], [-2.082, 5.258, 22.598], [-6.33, 5.148, 23.658], [-6.42, 2.316, 23.709], [-0.418, 1.067, 23.686], [-0.33, 3.928, 23.76]]}}, {"contact_face": "(001)", "contact_strains_percent": [1.6, -2.5], "area_angstrom2": 68.6, "formula": "Ga18In18Ni36P41Ti43", "electron_barrier_eV": 0.83, "hole_barrier_eV": 0.9, "interface_energy_J_per_m2": -0.19, "k_mesh": [4, 4, 1], "largest_force_eV_per_angstrom": 0.11, "relaxation_settled": true, "thickest_mixed_layer_angstrom": 2.1, "contact_atoms": 79, "contact_atoms_over_3.6_angstrom_from_the_semiconductors": 45, "structure_from_the_learned_potential": {"lattice_angstrom": [[4.002, 5.714, 0.0], [-8.004, 5.714, 0.0], [1.234, -1.879, 40.698]], "species": ["Ni", "Ni", "Ni", "Ni", "Ni", "Ni", "Ti", "Ti", "Ti", "Ti", "Ti", "Ti", "P", "P", "Ti", "P", "Ti", "P", "Ti", "Ti", "Ti", "Ti", "Ti", "P", "P", "P", "Ga", "Ga", "Ga", "In", "P", "In", "In", "P", "P", "Ga", "P", "Ga", "P", "Ga", "P", "P", "In", "P", "In", "P", "In", "Ga", "P", "Ga", "P", "Ga", "P", "P", "In", "P", "In", "P", "In", "Ga", "P", "Ga", "P", "Ga", "P", "P", "In", "P", "In", "P", "In", "Ga", "P", "Ga", "P", "Ga", "P", "P", "P", "P", "In", "In", "In", "Ga", "Ga", "P", "Ga", "P", "P", "P", "In", "In", "In", "P", "Ti", "P", "Ti", "Ti", "Ti", "Ti", "Ti", "P", "Ni", "Ni", "Ni", "Ni", "Ni", "Ni", "Ni", "Ni", "Ni", "Ni", "Ni", "Ni", "Ti", "Ti", "Ti", "Ti", "Ti", "Ti", "Ti", "Ti", "Ti", "Ti", "Ti", "Ti", "Ni", "Ni", "Ni", "Ni", "Ni", "Ni", "Ni", "Ni", "Ni", "Ni", "Ni", "Ni", "Ti", "Ti", "Ti", "Ti", "Ti", "Ti", "Ti", "Ti", "Ti", "Ti", "Ti", "Ti", "Ni", "Ni", "Ni", "Ni", "Ni", "Ni"], "cartesian_positions_angstrom": [[-5.638, 6.784, -15.326], [-2.518, 7.82, -15.203], [-8.198, 5.811, -15.012], [1.479, 4.812, -14.976], [-4.187, 2.766, -15.042], [-1.897, 3.805, -14.704], [0.487, 2.529, -14.61], [-0.698, 5.877, -14.585], [-2.281, 1.344, -13.835], [-4.582, 8.96, -14.425], [-3.545, 5.929, -14.238], [-6.102, 4.585, -14.327], [-5.646, 6.973, -13.155], [-3.77, 3.711, -13.142], [-1.707, 7.935, -12.816], [-0.875, 3.096, -12.629], [0.048, 0.686, -12.267], [-3.499, 9.637, -12.241], [1.618, 3.535, -12.12], [-2.03, 5.187, -11.973], [-2.949, 2.456, -11.141], [-3.97, 7.407, -11.318], [-5.307, 5.03, -11.627], [1.7, 5.869, -11.453], [-1.372, 7.375, -10.441], [-6.317, 7.294, -10.426], [-0.265, 5.166, -10.037], [-3.338, 4.973, -9.831], [-8.57, 6.364, -9.609], [-1.896, 2.632, -8.154], [-3.928, 4.199, -7.775], [-2.049, 8.533, -8.121], [1.992, 2.795, -8.093], [0.003, 4.35, -7.896], [-4.058, 10.208, -8.101], [-4.002, 5.714, -6.003], [-2.001, 7.021, -6.003], [4.002, 5.714, -6.003], [-6.003, 7.021, -6.003], [0.0, 5.714, -6.003], [2.001, 7.021, -6.003], [-4.002, 4.406, -4.002], [-2.001, 8.57, -4.002], [-4.002, 10.119, -4.002], [2.001, 2.857, -4.002], [0.0, 4.406, -4.002], [-2.001, 2.857, -4.002], [-4.002, 5.714, -2.001], [-2.001, 7.021, -2.001], [4.002, 5.714, -2.001], [-6.003, 7.021, -2.001], [0.0, 5.714, -2.001], [2.001, 7.021, -2.001], [-4.002, 4.406, 0.0], [-2.001, 8.57, 0.0], [-4.002, 10.119, 0.0], [2.001, 2.857, 0.0], [0.0, 4.406, 0.0], [-2.001, 2.857, 0.0], [-4.002, 5.714, 2.001], [-2.001, 7.021, 2.001], [4.002, 5.714, 2.001], [-6.003, 7.021, 2.001], [0.0, 5.714, 2.001], [2.001, 7.021, 2.001], [-4.002, 4.406, 4.002], [-2.001, 8.57, 4.002], [-4.002, 10.119, 4.002], [2.001, 2.857, 4.002], [0.0, 4.406, 4.002], [-2.001, 2.857, 4.002], [-4.002, 5.714, 6.003], [-2.001, 7.021, 6.003], [4.002, 5.714, 6.003], [-6.003, 7.021, 6.003], [0.0, 5.714, 6.003], [2.001, 7.021, 6.003], [-4.039, 4.294, 7.897], [-3.999, 10.138, 7.988], [0.026, 4.43, 8.027], [-5.984, 8.61, 7.981], [-1.98, 2.87, 8.018], [-2.05, 8.486, 8.078], [-4.099, 5.503, 9.876], [-4.103, 11.532, 9.885], [-6.008, 6.943, 9.881], [0.16, 5.758, 10.003], [-2.038, 6.794, 10.026], [1.994, 7.259, 10.162], [-4.432, 4.3, 11.946], [-4.177, 10.515, 12.24], [-2.226, 7.928, 12.26], [-5.459, 7.386, 12.27], [0.72, 4.816, 12.305], [-2.777, 2.534, 12.422], [-1.376, 4.407, 12.694], [-3.285, 5.523, 14.026], [0.47, 2.786, 14.053], [-5.783, 4.381, 14.094], [-0.384, 6.132, 14.245], [-4.379, 8.817, 14.444], [2.171, 7.135, 14.464], [1.771, 4.872, 14.554], [-3.898, 11.496, 14.685], [-5.585, 6.72, 14.745], [-1.624, 3.732, 14.805], [0.122, 8.545, 14.834], [-2.24, 7.685, 14.812], [-4.522, 4.845, 16.215], [-6.152, 8.619, 16.222], [-2.047, 5.686, 16.288], [-0.596, 1.953, 16.264], [-2.939, 9.602, 16.304], [1.011, 6.644, 16.33], [0.028, 4.394, 16.784], [-3.928, 7.23, 16.825], [2.877, 5.072, 16.838], [-1.149, 7.959, 16.956], [-6.587, 6.266, 16.924], [-2.614, 3.361, 17.054], [-3.194, 9.504, 18.824], [0.783, 6.53, 18.874], [-5.954, 8.635, 18.859], [-4.617, 4.814, 18.799], [-1.958, 5.706, 18.88], [-0.625, 1.906, 18.82], [-3.912, 7.177, 19.378], [-0.016, 4.226, 19.408], [-6.618, 6.233, 19.432], [-1.178, 8.088, 19.468], [-2.676, 3.287, 19.498], [2.855, 5.246, 19.429], [-1.906, 10.047, 20.974], [2.01, 7.076, 21.029], [-4.455, 9.095, 20.952], [-3.306, 5.248, 20.99], [-0.584, 6.128, 20.988], [0.661, 2.357, 21.019], [-2.533, 7.612, 21.566], [1.483, 4.634, 21.551], [-5.231, 6.791, 21.474], [0.072, 8.594, 21.66], [-1.26, 3.781, 21.572], [-3.91, 11.48, 21.633], [-1.783, 10.319, 23.472], [2.304, 7.27, 23.561], [-4.279, 9.142, 23.502], [-2.913, 5.343, 23.519], [-0.226, 6.206, 23.427], [1.043, 2.273, 23.653], [-2.11, 7.832, 24.07], [1.731, 4.741, 24.123], [-4.737, 6.878, 23.993], [0.413, 8.686, 24.136], [-0.951, 3.821, 24.167], [-3.973, 11.491, 24.344]]}, "structure_relaxed_in_r2scan": {"lattice_angstrom": [[4.002, 5.714, 0.0], [-8.004, 5.714, 0.0], [1.252, -1.875, 40.683]], "species": ["Ni", "Ni", "Ni", "Ni", "Ni", "Ni", "Ti", "Ti", "Ti", "Ti", "Ti", "Ti", "P", "P", "Ti", "P", "Ti", "P", "Ti", "Ti", "Ti", "Ti", "Ti", "P", "P", "P", "Ga", "Ga", "Ga", "In", "P", "In", "In", "P", "P", "Ga", "P", "Ga", "P", "Ga", "P", "P", "In", "P", "In", "P", "In", "Ga", "P", "Ga", "P", "Ga", "P", "P", "In", "P", "In", "P", "In", "Ga", "P", "Ga", "P", "Ga", "P", "P", "In", "P", "In", "P", "In", "Ga", "P", "Ga", "P", "Ga", "P", "P", "P", "P", "In", "In", "In", "Ga", "Ga", "P", "Ga", "P", "P", "P", "In", "In", "In", "P", "Ti", "P", "Ti", "Ti", "Ti", "Ti", "Ti", "P", "Ni", "Ni", "Ni", "Ni", "Ni", "Ni", "Ni", "Ni", "Ni", "Ni", "Ni", "Ni", "Ti", "Ti", "Ti", "Ti", "Ti", "Ti", "Ti", "Ti", "Ti", "Ti", "Ti", "Ti", "Ni", "Ni", "Ni", "Ni", "Ni", "Ni", "Ni", "Ni", "Ni", "Ni", "Ni", "Ni", "Ti", "Ti", "Ti", "Ti", "Ti", "Ti", "Ti", "Ti", "Ti", "Ti", "Ti", "Ti", "Ni", "Ni", "Ni", "Ni", "Ni", "Ni"], "cartesian_positions_angstrom": [[-5.638, 6.777, -15.338], [-2.474, 7.85, -15.214], [-8.151, 5.829, -15.017], [1.506, 4.839, -14.986], [-4.148, 2.789, -15.059], [-1.857, 3.824, -14.712], [0.509, 2.571, -14.588], [-0.659, 5.884, -14.596], [-2.254, 1.39, -13.862], [-4.549, 8.96, -14.413], [-3.515, 5.948, -14.252], [-6.068, 4.594, -14.328], [-5.624, 6.973, -13.169], [-3.748, 3.709, -13.151], [-1.729, 7.961, -12.85], [-0.85, 3.096, -12.592], [0.068, 0.685, -12.246], [-3.487, 9.662, -12.227], [1.632, 3.514, -12.083], [-1.991, 5.196, -11.984], [-2.98, 2.475, -11.152], [-3.937, 7.409, -11.336], [-5.27, 5.036, -11.67], [1.63, 5.879, -11.544], [-1.42, 7.398, -10.445], [-6.268, 7.296, -10.438], [-0.226, 5.234, -10.012], [-3.332, 4.981, -9.836], [-8.627, 6.3, -9.669], [-1.937, 2.592, -8.197], [-3.927, 4.218, -7.773], [-2.046, 8.559, -8.103], [1.975, 2.794, -8.085], [-0.03, 4.33, -7.891], [-4.08, 10.2, -8.092], [-4.002, 5.714, -6.003], [-2.001, 7.021, -6.003], [4.002, 5.714, -6.003], [-6.003, 7.021, -6.003], [0.0, 5.714, -6.003], [2.001, 7.021, -6.003], [-4.002, 4.406, -4.002], [-2.001, 8.57, -4.002], [-4.002, 10.119, -4.002], [2.001, 2.857, -4.002], [0.0, 4.406, -4.002], [-2.001, 2.857, -4.002], [-4.002, 5.714, -2.001], [-2.001, 7.021, -2.001], [4.002, 5.714, -2.001], [-6.003, 7.021, -2.001], [0.0, 5.714, -2.001], [2.001, 7.021, -2.001], [-4.002, 4.406, 0.0], [-2.001, 8.57, 0.0], [-4.002, 10.119, 0.0], [2.001, 2.857, 0.0], [0.0, 4.406, 0.0], [-2.001, 2.857, 0.0], [-4.002, 5.714, 2.001], [-2.001, 7.021, 2.001], [4.002, 5.714, 2.001], [-6.003, 7.021, 2.001], [0.0, 5.714, 2.001], [2.001, 7.021, 2.001], [-4.002, 4.406, 4.002], [-2.001, 8.57, 4.002], [-4.002, 10.119, 4.002], [2.001, 2.857, 4.002], [0.0, 4.406, 4.002], [-2.001, 2.857, 4.002], [-4.002, 5.714, 6.003], [-2.001, 7.021, 6.003], [4.002, 5.714, 6.003], [-6.003, 7.021, 6.003], [0.0, 5.714, 6.003], [2.001, 7.021, 6.003], [-4.041, 4.299, 7.897], [-4.002, 10.131, 7.975], [0.026, 4.425, 8.016], [-5.983, 8.598, 7.994], [-1.982, 2.872, 8.017], [-2.052, 8.485, 8.083], [-4.108, 5.508, 9.89], [-4.114, 11.497, 9.909], [-6.024, 6.935, 9.905], [0.158, 5.767, 9.996], [-2.045, 6.8, 10.042], [1.992, 7.266, 10.154], [-4.397, 4.286, 11.971], [-4.204, 10.447, 12.243], [-2.202, 7.94, 12.273], [-5.464, 7.345, 12.295], [0.742, 4.809, 12.309], [-2.722, 2.529, 12.42], [-1.379, 4.444, 12.709], [-3.268, 5.545, 14.062], [0.456, 2.821, 14.039], [-5.796, 4.374, 14.133], [-0.369, 6.158, 14.239], [-4.386, 8.796, 14.446], [2.18, 7.154, 14.479], [1.768, 4.875, 14.562], [-3.881, 11.467, 14.687], [-5.551, 6.702, 14.777], [-1.615, 3.763, 14.806], [0.122, 8.577, 14.853], [-2.249, 7.691, 14.827], [-4.522, 4.861, 16.264], [-6.137, 8.608, 16.233], [-1.982, 5.709, 16.31], [-0.581, 1.954, 16.278], [-2.968, 9.606, 16.335], [0.98, 6.646, 16.346], [0.057, 4.377, 16.793], [-3.904, 7.22, 16.826], [2.858, 5.087, 16.811], [-1.163, 8.001, 16.942], [-6.588, 6.253, 16.898], [-2.597, 3.38, 16.993], [-3.239, 9.519, 18.862], [0.746, 6.558, 18.874], [-5.983, 8.592, 18.84], [-4.624, 4.803, 18.825], [-1.964, 5.711, 18.886], [-0.633, 1.877, 18.824], [-3.926, 7.167, 19.365], [0.002, 4.225, 19.403], [-6.634, 6.211, 19.42], [-1.215, 8.101, 19.446], [-2.662, 3.295, 19.454], [2.743, 5.208, 19.392], [-1.951, 10.039, 20.984], [1.988, 7.074, 21.009], [-4.547, 9.069, 20.945], [-3.284, 5.24, 20.975], [-0.608, 6.143, 20.98], [0.68, 2.34, 21.022], [-2.568, 7.627, 21.556], [1.447, 4.636, 21.566], [-5.234, 6.744, 21.469], [0.062, 8.606, 21.597], [-1.26, 3.764, 21.542], [-3.966, 11.458, 21.551], [-1.731, 10.302, 23.473], [2.364, 7.304, 23.558], [-4.25, 9.144, 23.518], [-2.881, 5.366, 23.522], [-0.185, 6.248, 23.419], [1.084, 2.288, 23.633], [-2.071, 7.85, 24.053], [1.762, 4.772, 24.083], [-4.721, 6.891, 23.996], [0.451, 8.705, 24.085], [-0.888, 3.853, 24.139], [-3.908, 11.514, 24.308]]}}], "notes_on_the_results": {"notes": ["in cells 1, 2 and 3 the two interfaces together are rich in the semiconductor's anions, as the search could choose among a face's endings and add atoms; a real contact with fewer to draw on could have another barrier", "in 2 of its 3 cells the two crystals have mixed, so the interface isn't abrupt: the barrier there is that of the mixed layer found, and not of the contact's own crystal and face, and the interface energy includes the heat of that reaction, as far as this thin cell and short search let it go", "the search could add or remove atoms at the chemical potentials given, as if from a reservoir, and the interface energy includes what that gained; had the two crystals been their only source, with pure elements left over or the alloy's proportions shifted, the same cells would give 0.26 J/m², or less if those elements reacted in turn"]}, "run_times": ["structure search with the learned potential PET-MAD, 3 runs (100 to 156 atoms): 549 to 916 s each on 16 vCPUs (AMD EPYC).", "r²SCAN relaxation in our DFT code, 3 runs (100 to 156 atoms): 140 to 209 s each on 16 vCPUs (AMD EPYC).", "r²SCAN single point in our DFT code (100 atoms): 392 s on 16 vCPUs (AMD EPYC).", "r²SCAN single point in our DFT code, 2 runs (151 to 156 atoms): 285 to 399 s each on 16 vCPUs (AMD EPYC)."]}